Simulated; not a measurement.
{"material": "α-In₂Se₃-type Ga₂Te₃ (fourfold side up) on α-In₂Se₃-type Ga₂Te₃ (fourfold side down), antiparallel", "series": ["One layer on α-In₂Se₃-type Ga₂Te₃ (fourfold side down), antiparallel, on a common lattice: the upper layer changes", "α-In₂Se₃-type Ga₂Te₃ (fourfold side up) on one layer, antiparallel, on a common lattice: the lower layer changes", "Bilayers of one compound, of α-In₂Se₃'s type, in which one layer is the mirror image of the other: the compound changes"], "method": "Plane-wave PAW DFT in VASP, with static nuclei and a dipole correction, for a free-standing stack. It's relaxed in r²SCAN+rVV10 at 480 eV and 9×9 k-points, and again in each of rev-vdW-DF2, optB86b-vdW and LDA, on that method's own lattice. The lattice is the lone layer's. HSE06-D3(BJ) gives single points on the r²SCAN+rVV10 structures, at 350 eV and 6×6 k-points. Levels are generalised Kohn–Sham ones, on the mesh and the lines of symmetry, or for HSE06 on its mesh and at the main method's edges and valleys. Spin–orbit coupling is left out unless it's named, and starts with spin were tried in r²SCAN+rVV10. Each layer's type of structure is assumed, and it may never have been made in that form. The whole upper layer is shifted along the cell's long diagonal, and at each shift only its mean place in the plane is held. Each stacking keeps its symmetry, which in the hollows is threefold. Barriers and stresses are read from a Fourier series through those energies and slopes. Real bilayers switch by moving their walls, so the barrier gives no coercive field. Where a gap is closed, or so small that the smearing lets charge cross it, those k-points are too few. So unless a doubt says otherwise, the levels there, and any step and moved electrons, are from single points with 30×30 k-points and a smearing of 0.01 eV. Two hollows whose steps are subtracted share those settings. A stacking's energy is also from those points if both it and the first hollow have one. The structures, modes, binding energies, sliding curves and barriers keep the usual settings. The FFT grids are set by hand, so that compared runs share them, and VASP warns wherever one is under its accurate size.", "definitions": "In the eclipsed stacking the facing anions lie over each other, and the hollow ones are a third and two thirds of the cell's long diagonal from it. A stacking's letters are its planes' sites from the bottom, with capitals for the anions and a space between layers. Two layers are parallel if the sites run the same way from the first plane of each to its second. The binding energy is against the layers alone on the same lattice, per area of one interface, and a spacing is between the facing planes of atoms. The potential's step is the electrostatic potential in the vacuum above less that below, and so is positive where the dipole points up. An electron's vacuum level is that much higher below than above. The polarisation is the dipole per area, which is ε₀ times the step. The moved electrons are those that cross the middle of a gap as the layers are put together.", "known_errors": ["Against measurements, r²SCAN+rVV10's mean absolute error, as a share of their mean, is 16% for the steps of BN's and four dichalcogenides' parallel stacks of 2 to 6 layers (chiefly Wang et al., arXiv:2108.07659, and Cao et al., arXiv:2407.20303; 14 values, mostly too low; 18% in changes between like cases, with 13 of 16 the right way; mark met); 2.8% for a BN bilayer's steps up to 1.7 GPa (arXiv:2609.30491; 5 values, mostly too high; 13% in changes between like cases, with 10 of 10 the right way; mark met); 6% for the splittings at K between the layers of WSe₂ (2 values; 36% in changes between like cases, with 1 of 1 the right way; mark met); 7% for bilayers' shear modes (10 values, mostly too low; 29% in changes between like cases, with 4 of 4 the right way; mark met); 6% for their breathing modes (7 values, mostly too low; 48% in changes between like cases, with 5 of 5 the right way; mark met); 51% for a shear wall's width in WS₂ (Weston et al., arXiv:1911.12664, who don't define it; 1 value, too high; mark missed); 0.3% for hexagonal layers' lattice constants, against their bulk crystals' (11 values, mostly too high; 2.2% in changes between like cases, with 53 of 53 the right way; mark met); 1.6% for the distances between layers' middles, against their bulk crystals' (13 values, mostly too high; 3.4% in changes between like cases, with 67 of 67 the right way; mark met). The marks are our own, and were set beforehand.", "Barriers and binding energies weren't checked against measurements. In an early sample of these bilayers, the bridge's energy differs from the RPA's by 6% (40 cases, and 30% at worst) in r²SCAN+rVV10, and by 77% (40 cases, mostly above, and 124% at worst) in HSE06-D3(BJ). Neither the RPA nor HSE06-D3(BJ) has its own spacings, on which that energy depends steeply.", "The LDA has no long-range dispersion. Its binding energies in an early sample of bilayers differ from r²SCAN+rVV10's by 34% (144 cases, mostly below, and 50% at worst).", "In an early sample, Quantum ESPRESSO differs from VASP by 7% (47 cases, mostly below, and at worst −9.9 against +1.9 mV) in the step, and 11% (56 cases, mostly below, and 18% at worst) in the bridge's energy. Each such percentage is the sum of the differences' sizes over the sum of the values'. A later case can differ by more than the sample's worst.", "A Janus layer's own step differs between the codes through Quantum ESPRESSO's potentials, which were made for PBE. In one MoSSe layer its step is 11% under VASP's with PseudoDojo's and 5% over with SG15's, while harder potentials move VASP's by under 2%.", "Band edges and gaps weren't checked against measurements. These methods' gaps, HSE06's included, are usually under a free layer's quasiparticle gap.", "Sliding needn't be the easiest way out of a hollow, since a layer of this type can also change into its β form. "], "doubts": ["Some of these results are doubtful; see the notes after them."], "layers_from_the_bottom": [{"layer": "α-In₂Se₃-type Ga₂Te₃ (fourfold side down)", "structure": "of α-In₂Se₃'s type", "r²SCAN+rVV10": {"own_lattice_constant_A": 4.093, "strain_percent": 0.0, "size_of_its_own_step_V": 0.88}}, {"layer": "α-In₂Se₃-type Ga₂Te₃ (fourfold side up)", "structure": "of α-In₂Se₃'s type", "r²SCAN+rVV10": {"own_lattice_constant_A": 4.093, "strain_percent": 0.0, "size_of_its_own_step_V": 0.88}}], "symmetry": "The two hollow stackings are each other's mirror images, with the same energy and opposite dipoles. So only the first is listed, and the bridge and the eclipsed stacking have no vertical dipole.", "lattice_constant_A": {"r²SCAN+rVV10": 4.093}, "sliding_between_the_hollows": {"change_in_the_step_from_the_first_to_the_second_mV": {"r²SCAN+rVV10": -143.4, "HSE06-D3(BJ)": -127.7}, "methods_agree_on_that_change's_sign": "yes"}, "r²SCAN+rVV10_along_the_long_diagonal": {"energy_meV_per_cell": [103.97, 0.0, 19.92], "spacing_A": [4.215, 3.353, 3.498], "potential's_step_mV": [0.0, 71.7, 0.0]}, "r²SCAN+rVV10_structure_in_the_first_hollow": {"cell_A": [[3.5448, -2.0466, 0.0], [3.5448, 2.0466, 0.0], [0.0, 0.0, 31.0]], "fractional_positions": {"Te": "0.0000 0.0000 0.2237; 0.3333 0.3333 0.3459; 0.0000 0.0000 0.4459; 0.3333 0.3333 0.5541; 0.6667 0.6667 0.6540; 0.3333 0.3333 0.7763", "Ga": "0.3333 0.3333 0.2637; 0.6667 0.6667 0.4013; 0.0000 0.0000 0.5989; 0.6667 0.6667 0.7362"}}, "notes_on_the_results": {"doubts": ["In rev-vdW-DF2, rev-vdW-DF2 with spin–orbit coupling, optB86b-vdW and LDA the gap in the first hollow is under 0.15 eV, or closed (bands that overlap can show as a negative gap, or as a small positive one). So small a gap is rough, since the k-mesh and the smearing can move it by a few hundredths of an eV or more.", "A layer's own planes slip into another stacking at these shifts from the eclipsed one, with these energies a cell over the first hollow: in r²SCAN+rVV10 at 1.2 Å (−104 meV) and 3.0 Å (−155 meV); in rev-vdW-DF2 at 1.2 Å (−82 meV) and 3.0 Å (−100 meV); in optB86b-vdW at 1.2 Å (−73 meV) and 3.0 Å (−83 meV); in LDA at 1.2 Å (−22 meV). Holding its mean place shears it, which can set that off. Those points are left out below, and where one lies between the hollows no barrier, stress or wall is given. In the hollows the layers may keep their form only by symmetry.", "In LDA a layer's own planes begin to slip between the hollows, and may give way between the sampled shifts, so no barrier, stress or wall is given.", "In rev-vdW-DF2, optB86b-vdW and LDA at least one stacking is a semimetal, so the barriers, and any energies from the usual k-points, are rough. "]}, "run_times": ["r²SCAN+rVV10 relaxation in VASP, 3 runs (5 atoms): 165 to 634 s each on 8 vCPUs (Intel Xeon).", "r²SCAN+rVV10 relaxation in VASP, 19 runs (5 to 10 atoms): 473 to 2,158 s each on 16 vCPUs (AMD EPYC, Intel Xeon).", "r²SCAN+rVV10 single points in VASP, 2 runs (10 atoms): 663 to 1,555 s each on 32 vCPUs (AMD EPYC, Intel Xeon).", "r²SCAN+rVV10 single point and bands in VASP (10 atoms): 226 s on 32 vCPUs (AMD EPYC).", "r²SCAN+rVV10 single points in VASP (10 atoms): 831 s on 16 vCPUs (Intel Xeon).", "rev-vdW-DF2 relaxation in VASP, 6 runs (5 to 10 atoms): 84 to 1,320 s each on 8 vCPUs (AMD EPYC, Intel Xeon).", "rev-vdW-DF2 relaxation in VASP, 5 runs (10 atoms): 938 to 1,907 s each on 16 vCPUs (AMD EPYC, Intel Xeon).", "rev-vdW-DF2 single point and bands in VASP (10 atoms): 198 s on 16 vCPUs (AMD EPYC).", "rev-vdW-DF2 single point and bands with spin–orbit coupling in VASP, 2 runs (10 atoms): 756 to 1,705 s each on 32 vCPUs (AMD EPYC).", "rev-vdW-DF2 single point and bands in VASP (10 atoms): 340 s on 32 vCPUs (Intel Xeon).", "rev-vdW-DF2 single points in VASP (10 atoms): 664 s on 8 vCPUs (AMD EPYC).", "optB86b-vdW relaxation in VASP, 6 runs (5 to 10 atoms): 79 to 1,600 s each on 8 vCPUs (AMD EPYC, Intel Xeon).", "optB86b-vdW relaxation in VASP, 5 runs (10 atoms): 980 to 1,931 s each on 16 vCPUs (AMD EPYC, Intel Xeon).", "optB86b-vdW single point and bands in VASP (10 atoms): 188 s on 16 vCPUs (Intel Xeon).", "optB86b-vdW single point and bands in VASP (10 atoms): 355 s on 32 vCPUs (Intel Xeon).", "optB86b-vdW single points in VASP (10 atoms): 567 s on 8 vCPUs (AMD EPYC).", "LDA relaxation in VASP, 6 runs (5 to 10 atoms): 42 to 474 s each on 8 vCPUs (AMD EPYC).", "LDA relaxation in VASP, 3 runs (10 atoms): 873 to 1,323 s each on 16 vCPUs (AMD EPYC, Intel Xeon).", "LDA single point and bands in VASP (10 atoms): 167 s on 16 vCPUs (AMD EPYC).", "LDA single point and bands in VASP (10 atoms): 452 s on 32 vCPUs (Intel Xeon).", "LDA single points in VASP (10 atoms): 405 s on 8 vCPUs (AMD EPYC).", "HSE06-D3(BJ) single point in VASP, 3 runs (10 atoms): 784 to 1,456 s each on 32 vCPUs (AMD EPYC).", "r²SCAN+rVV10 single points with spin in VASP (10 atoms): 1,025 s on 16 vCPUs (AMD EPYC).", "r²SCAN+rVV10 single points of the layers, together and alone, in VASP (10 atoms): 411 s on 16 vCPUs (AMD EPYC)."]}